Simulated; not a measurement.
{"formula": "Sr5Ge4", "space_group": "C2/m", "property": "relaxed structure and formation energy", "method": {"name": "r²SCAN", "program": "dft", "known_error": "On alloys and other crystals with few anions or none in our tests, it missed measured formation enthalpies by 0.05 eV per atom and volumes by 1.5% on average. Its competing phases and elements may have used any of our builds. Put on one zero, their energies agreed within 0.13 meV per atom in nine of ten, but about one magnetic run in fifty ended in another state."}, "notes": ["A learned potential took the relaxation's first steps, and DFT finished it. No distortion of lower symmetry was looked for, except any that an order of spins or orbitals brings, so the crystal may be unstable against one.", "The hull is built from a list of measured and predicted phases of these elements, in the same method. Most of those were relaxed by a learned potential and then loosely by DFT, which in a few left the potential's cell as it was.", "The states at the Fermi level are averaged over about 0.1 eV.", "A label such as Sr1 counts that element's sites, in the structure's order.", "The formation energy is relative to fcc Sr (ferromagnetic in r²SCAN, unlike the real metal; the moments lower that metal by about 8 meV per Sr atom) and diamond Ge."], "values": {"formation_energy_eV_per_atom": -0.663, "energy_above_hull_meV_per_atom": 34, "cohesive_energy_eV_per_atom": 3.38, "band_gap_eV": 0.0, "states_at_fermi_level_per_eV_per_atom": 0.27, "unenhanced_sommerfeld_coefficient_mJ_per_K2_per_mol_of_atoms": 0.64, "density_g_per_cm3": 4.42, "volume_Å3_per_atom": 30.42, "magnetic_order": "none", "dimensions_of_bonding": 3, "is_polar": false, "nearest_neighbours_Å": {"Ge–Ge": 2.63, "Sr–Ge": 3.22}, "neighbours": {"Sr1": "4 Ge at 3.22 Å and 8 Sr (4 at 3.78, 2 at 3.86 and 2 at 3.95 Å)", "Sr2": "7 Ge (2 at 3.30, 1 at 3.35 and 4 at 3.37 Å) and 8 Sr at 3.71 to 4.19 Å", "Sr3": "6 Ge at 3.28 to 3.68 Å and 7 Sr at 3.72 to 4.19 Å", "Ge1": "2 Ge at 2.63 and 2.67 Å (108° apart) and 7 Sr at 3.28 to 3.37 Å", "Ge2": "1 Ge at 2.63 Å and 8 Sr at 3.22 to 3.68 Å"}, "lowest_mixture_of_other_formulas": [{"formula": "SrGe", "space_group": "Cmcm", "share_of_atoms": 0.667, "formation_energy_eV_per_atom": -0.721, "structure_is_from": "the Materials Project"}, {"formula": "Sr2Ge", "space_group": "Pnma", "share_of_atoms": 0.333, "formation_energy_eV_per_atom": -0.649, "structure_is_from": "the Materials Project"}], "energy_above_that_mixture_meV_per_atom": 34}, "structure": {"cell": {"a": 11.379, "b": 4.854, "c": 10.638, "beta": 111.27}, "sites": [["Sr", "2a", 0, 0, 0], ["Sr", "4i", 0.1011, 0, 0.3967], ["Sr", "4i", 0.2391, 0, 0.8197], ["Ge", "4i", 0.3937, 0, 0.3915], ["Ge", "4i", 0.4537, 0, 0.1754]], "relaxed_in": "r²SCAN", "before_relaxation": {"source": "a calculated one from the Alexandria database", "space_group": "C2/m", "cell": {"a": 11.532, "b": 4.866, "c": 10.658, "beta": 111.27}, "sites": [["Sr", "2a", 0, 0, 0], ["Sr", "4i", 0.1017, 0, 0.3958], ["Sr", "4i", 0.2399, 0, 0.821], ["Ge", "4i", 0.3937, 0, 0.3921], ["Ge", "4i", 0.4538, 0, 0.1746]]}}, "notes_on_the_results": {"notes": ["Another structure of this formula, one built by analogy with a form of Sr₅Pb₄, in space group Pnma, is level with the crystal, and its volume is about 3% larger.", "No moments survive from a start with parallel spins.", "It has no gap, as the valence and conduction bands overlap, by at least 0.51 eV."]}, "run_times": {"relaxation_and_ground_state": ["The learned potential PET-MAD, first guess at the structure, which DFT may not use (9 atoms): 11 s on 4 vCPUs (Intel Xeon).", "r²SCAN single point, 2 runs (9 atoms): 19 s (120 k-points, light settings) and 31 s (50 k-points, spin-polarised) on 4 vCPUs (Intel Xeon).", "r²SCAN single point, 2 runs (9 atoms): 15 s (120 k-points, spin-polarised, light settings) and 16 s (320 k-points) on 16 vCPUs (Intel Xeon).", "r²SCAN relaxation (9 atoms, 144 k-points, 4 steps): 14 s on 16 vCPUs (Intel Xeon).", "r²SCAN single point with band energies, 3 runs (9 atoms, 192 k-points): from 13 s (bands at 45 k-points) to 26 s (bands at 270 k-points) on 16 vCPUs (Intel Xeon), summing to 56 s.", "Together these used 31 vCPU-minutes."]}}